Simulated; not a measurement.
{"formula": "La7NiRh4", "space_group": "Cm", "property": "orbital make-up of the electronic states", "method": {"name": "r²SCAN, with Löwdin's projections of the states", "program": "our DFT code", "known_error": "In our tests on 61 crystals, our DFT code and VASP agreed within 0.05 eV on a centre and 1 point on a share nine times in ten, but another choice of orbitals often changes a share by 10 to 60% of itself, and typically moves a centre by 0.1 eV, or by 0.3 for an early metal's d and 0.7 for a metal's p."}, "notes": ["Our DFT code projects the states on free atoms' orbitals, made orthogonal by Löwdin's method, and our own script averages over energy, so counts and shares are approximate.", "A shell's centre is the mean energy of the middle 80% of its filled states, over all its element's atoms, and its marks are the means around their 10% and 90% points. Its count includes its share of the bonds, so a formally empty shell has one too.", "Energies are from the Fermi level, and states are counted down to −12 eV, or −17 for La 5d. A shell may have gaps between its marks, so its centre is a mean and needn't be a level. Weight in a distant band can pull a mark far out, and the centre too.", "Densities of states are of both spins, and are converged to about 5%, except beside narrow peaks and in dips. Those at the Fermi level are averaged over about 0.1 eV, so beside a steep edge they take in its tail.", "The rest of the states lies in shells that aren't named, such as most elements' outer s, or in no orbital, as between the atoms. Most metals' empty p shells aren't projected on, so their neighbours' counts and shares take in part of that weight.", "The d shell of La is wide enough to take in part of the neighbours' states, so its weight in the filled states and at the Fermi level can be too high.", "The f shell of La is empty in the free atom, so its count is mixed in from other states, and its weight in the filled states and at the Fermi level depends much on the projection."], "values": {"filled_shells": {"La 5d": {"electrons_per_atom": 2.1, "centre_eV": -2.04, "lower_mark_eV": -3.3, "upper_mark_eV": -0.3}, "La 4f": {"electrons_per_atom": 0.2, "centre_eV": -1.98, "lower_mark_eV": -3.0, "upper_mark_eV": -0.4}, "Ni 3d": {"electrons_per_atom": 8.9, "centre_eV": -2.1, "lower_mark_eV": -2.6, "upper_mark_eV": -1.8}, "Rh 4d": {"electrons_per_atom": 8.4, "centre_eV": -2.5, "lower_mark_eV": -3.2, "upper_mark_eV": -1.9}}, "states_at_the_fermi_level_per_eV_per_atom": 0.66, "mean_states_per_eV_per_atom_in_ranges_from_the_fermi_level": {"−1.5 to 0 eV": 0.51, "−0.3 to 0 eV": 0.58, "0 to 0.3 eV": 0.73, "0 to 1.5 eV": 1.13}, "shares_at_the_fermi_level_percent": {"La 5d": 64, "Rh 4d": 7, "La 4f": 6, "Ni 3d": 1, "the rest": 21}, "states_at_the_fermi_level_per_eV_per_atom_of_its_element": {"La 5d": 0.73, "La 4f": 0.069, "Ni 3d": 0.12, "Rh 4d": 0.14}}, "structure": {"cell": {"a": 13.651, "b": 4.038, "c": 12.417, "beta": 105.07}, "sites": [["La", "2a", 0, 0, 0], ["La", "2a", 0.0882, 0, 0.5715], ["La", "2a", 0.3065, 0, 0.422], ["La", "2a", 0.3886, 0, 0.7294], ["La", "2a", 0.5461, 0, 0.2925], ["La", "2a", 0.6987, 0, 0.8378], ["La", "2a", 0.7806, 0, 0.1442], ["Ni", "2a", 0.9294, 0, 0.3587], ["Rh", "2a", 0.044, 0, 0.784], ["Rh", "2a", 0.1576, 0, 0.2132], ["Rh", "2a", 0.3466, 0, 0.9678], ["Rh", "2a", 0.7364, 0, 0.5895]], "relaxed_in": "r²SCAN", "starting_structure": "a calculated one from the Alexandria database"}, "ground_state": {"method": "r²SCAN", "program": "our DFT code", "energy_above_hull_meV_per_atom": 31, "magnetic_order": "none"}, "notes_on_the_results": {"notes": ["Within 1.5 eV of the Fermi level the density of states, per eV and atom and averaged over about 0.1 eV, is highest (1.62) at the upper end of that range. Within 1.5 eV of the Fermi level it is lowest (0.24) at −1.10 eV."]}, "run_times": {"this_property": ["Our DFT code, r²SCAN single point with density of states (12 atoms, 243 k-points, 1,734-point k-mesh for the density of states): 4.4 min on 16 vCPUs (AMD EPYC)."]}}